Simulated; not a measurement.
{"formula": "ScTiCu4", "space_group": "P4/mmm", "property": "a calculation that gave no result", "of": {"calculation": "magnetocrystalline anisotropy", "settings": {"functional": "r2SCAN", "self-consistent": false}}, "method": {"name": "magnetocrystalline anisotropy, for the crystal as relaxed in r²SCAN", "program": "dft"}, "notes": ["The remaining notes are on the crystal's structure and ground state.", "r²SCAN can give a metal moments that are too large, or that the real one lacks, and can choose the wrong order."], "caution": "The crystal's structure or ground state is in some doubt; see the notes after the results.", "structure": {"cell": {"a": 3.196, "c": 8.204}, "sites": [["Sc", "1a", 0, 0, 0], ["Ti", "1d", 0.5, 0.5, 0.5], ["Cu", "2g", 0, 0, 0.3347], ["Cu", "2h", 0.5, 0.5, 0.184]], "relaxed_in": "r²SCAN", "starting_structure": "a calculated one from the Alexandria database"}, "ground_state": {"method": "r²SCAN", "program": "dft", "energy_above_hull_meV_per_atom": 15, "magnetic_order": "antiferromagnetic", "kind_of_order_is_decided_in_this_method": false}, "notes_on_the_results": {"notes": ["The anisotropy is not settled, since the spins' response to spin–orbit coupling could not be solved.", "The remaining notes are on the crystal's structure and ground state.", "The magnetic order is undecided, since the lowest states are too close to rank with confidence."]}, "run_times": {"this_calculation": ["r²SCAN single point with force-theorem magnetic anisotropy, stopped by an error (12 atoms, 288 k-points, spin-polarised): 39 s on 16 vCPUs (AMD EPYC)."]}}